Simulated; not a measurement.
{"fragment": "CH3NCH2CHN(CH2)CH3", "formula": "C5H11N2", "face": "NiSi(111)", "about": "Part of a network of reactions for the thermal atomic layer deposition of NiSi on itself. The slab was cut from the crystal at rev-vdW-DF2's lattice (a = 5.156, b = 3.364, c = 5.600 Å), and is 8.2 Å thick, with its lowest 57% of atoms held and Ni and Si outermost. In rev-vdW-DF2 it had the lowest surface energy, by only 1 to 3%, of 39 endings of 9 low-index faces that aren't polar, each in its smallest cell, at chemical potentials midway between those of the film's equilibria with its two neighbouring solids. In rev-vdW-DF2's tests of this slab with Cl, CO and an adatom, a finer k-mesh than the energies' moved an energy of adsorption by up to 0.01 eV (0.8%), a wider cell (where the site was the same) by 0.009 eV (0.7%), and more held layers by 0.03 eV (2.3%), where the percentages are of those energies' mean size.", "method": "Plane-wave PAW DFT. rev-vdW-DF2 made the structures and vibrations, from starts that learned potentials proposed, and r²SCAN+rVV10, optB88-vdW and RPBE are single points on those structures. optB88-vdW is close kin to rev-vdW-DF2, so their agreement shows little, and RPBE has no dispersion, so it binds large fragments too weakly. A star marks what is adsorbed. Each fragment is alone in its cell on a clean face, where a film that grows is crowded and rough. Energies are electronic, with no zero-point energy unless they say so. The slab is Ni42Si48, with its lowest 51 atoms held, in a cell of 1.16 nm² by 25 Å, with a dipole correction. Its k-mesh is 2×2 shifted for structures and 3×3 shifted for energies, which are extrapolated from a Gaussian smearing of 0.2 eV. Each energy had a search for lower electronic states. rev-vdW-DF2's also tested for a magnet, and the other methods have spin only where it found one. Free molecules and solids were relaxed in rev-vdW-DF2 too, in cells and meshes of their own, and each method has one cutoff for them and the slab. Atoms count as bonded within 1.22 times the sum of their covalent radii plus 0.1 Å, and hollows of different stacking aren't told apart. Wavenumbers are with the slab held still, so by the reduced mass the stretch of a bond to one of its atoms is too low, by up to about half where that atom is much the lighter.", "search": "The learned potential PET-MAD relaxed 112 starts, which were made by docking it at random sites. It then tried 96 changes to the lowest. Another learned potential relaxed 144 more starts. DFT relaxed 5 of the proposed structures.", "known_errors": ["Against 9 binding energies of H, O and small molecules on Ru, Rh and Ir, derived from measurements, the mean absolute error was 0.33 eV (29% of the mean size) in rev-vdW-DF2, 0.49 (43%) in r²SCAN+rVV10, 0.33 (29%) in optB88-vdW and 0.29 (25%) in RPBE. In rev-vdW-DF2, all of them were too strong. RPBE's error is mostly that of NH₃ and two alkanes, which it binds too weakly or not at all. In rev-vdW-DF2, 7 differences between them of over 0.2 eV (0.61 on average) were 25% off, and 100% had the right sign. So rev-vdW-DF2 missed our pass mark (0.2 eV and 25%, with differences under 50% off and 85% right in sign). Trends between faces are barely tested. No measured case had a halogen, a precursor or a large ligand, or was on Mo or a compound.", "A random 75 early fragments were searched again, about three times as hard and from another seed. In rev-vdW-DF2 that found a state over 0.1 eV lower (3% of a mean formation energy) in 6 of them, by at most 0.8 eV. The larger ones among them had had about 50 to 65 starts on PET-MAD, where later ones have 112."], "first_starts_that_became_something_else_on_PET-MAD": {"CH3N(CH2)CHCH2NCH2* + H*": 8, "cyclo[CH(N(CH2)(CH3))CH2N(CH3)]*": 7, "CH3N(CH2)CHCHNCH3* + H*": 5, "cyclo[CH2CHN(CH3)CH2N(CH3)]*": 3, "others": 1}, "formation_energy_eV": {"reaction": "5 CH4(g) + 2 NH3(g) → CH3NCH2CHN(CH2)CH3* + 7.5 H2(g)", "rev-vdW-DF2": 3.64, "r²SCAN+rVV10": 4.0, "optB88-vdW": 3.55, "RPBE": 6.28, "range": "2.73 eV, 63% of their mean size (0.45 eV without RPBE)", "signs": "agree"}, "in_rev-vdW-DF2": {"bonded": "C to 1 Si (×2); N to 1 Ni; N to 1 Si", "bonds_to_the_slab_Å": {"C1–Si(s)": [1.93], "N4–Ni(s)": [2.15], "C9–Si(s)": [1.95], "N14–Si(s)": [1.76]}, "own_bonds_Å": {"C1–N4": 1.51, "N4–C5": 1.48, "N4–C9": 1.52, "C9–C11": 1.56, "C11–N14": 1.46, "N14–C15": 1.45}, "bader_charge_e": -1.88, "bader_charges_e": {"C1": -0.36, "N4": -0.9, "C5": 0.31, "C9": -0.33, "C11": 0.34, "N14": -1.4, "C15": 0.35}, "work_function_eV": {"clean": 4.92, "with_it": 3.84}, "d_band_centre_of_the_bonded_atoms_when_clean_eV": -2.02, "largest_move_of_a_slab_atom_Å": 0.3, "poses_and_their_eV_above_it_on_the_structures_mesh": [["C to 1 Si (×2); N to 1 Si (×2)", -0.01], ["C to 1 Si (×2); N to 1 Ni; N to 1 Si", 0.0], ["C to 1 Si (×2); N to 1 Si (×2)", 0.07], ["C to 1 Si (×2); N to 1 Si", 0.26], ["C to 1 Si (×2); N to 1 Ni; N to 1 Si", 0.3]], "structure_Å": "C1 0.00 0.00 1.81; H2 0.62 0.50 2.57; H3 -1.06 0.14 2.09; N4 0.36 -1.47 1.78; C5 1.30 -1.77 2.88; H6 2.15 -1.08 2.80; H7 0.81 -1.63 3.87; H8 1.69 -2.79 2.80; C9 -0.86 -2.37 1.70; H10 -1.69 -1.95 2.30; C11 -0.53 -3.83 2.18; H12 -0.50 -3.85 3.28; H13 0.47 -4.07 1.80; N14 -1.43 -4.88 1.72; C15 -2.67 -5.02 2.47; H16 -2.46 -5.01 3.56; H17 -3.40 -4.22 2.25; H18 -3.15 -5.98 2.23; Si(s) 0.39 0.63 0.03; Ni(s) 1.15 -1.64 -0.21; Si(s) -1.07 -2.39 -0.24; Si(s) -1.19 -5.51 0.09"}, "run_times": ["a search for a fragment's poses with the learned potential PET-MAD (108 atoms): 1,412 s on 16 vCPUs (AMD EPYC).", "relaxations with a learned potential, and not DFT (108 atoms): 32 s on one shared H100.", "rev-vdW-DF2 relaxation of a slab, 6 runs (90 to 108 atoms): 40 to 232 s each on 16 vCPUs (AMD EPYC).", "rev-vdW-DF2 single point on a slab, with a search for lower electronic states, 4 runs (90 to 108 atoms): 27 to 510 s each on 16 vCPUs (AMD EPYC).", "r²SCAN+rVV10 single point on a slab, with a search for lower electronic states, 2 runs (90 to 108 atoms): 126 to 207 s each on 16 vCPUs (AMD EPYC).", "optB88-vdW single point on a slab, with a search for lower electronic states, 2 runs (90 to 108 atoms): 44 to 99 s each on 16 vCPUs (AMD EPYC).", "RPBE single point on a slab, with a search for lower electronic states, 2 runs (90 to 108 atoms): 29 to 49 s each on 16 vCPUs (AMD EPYC).", "rev-vdW-DF2 force constants of an adsorbate by finite differences in the DFT code, 3 runs (108 atoms): 739 to 777 s each on 16 vCPUs (AMD EPYC)."]}